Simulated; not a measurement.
{"formula": "Ba2Ag2Al3", "space_group": "C2/m", "property": "orbital make-up of the electronic states", "method": {"name": "r²SCAN, with Löwdin's projections of the states", "program": "our DFT code", "known_error": "In our tests on 61 crystals, our DFT code and VASP agreed within 0.05 eV on a centre and 1 point on a share nine times in ten, but another choice of orbitals often changes a share by 10 to 60% of itself, and typically moves a centre by 0.1 eV, or by 0.3 for an early metal's d and 0.7 for a metal's p."}, "notes": ["Our DFT code projects the states on free atoms' orbitals, made orthogonal by Löwdin's method, and our own script averages over energy, so counts and shares are approximate.", "A shell's centre is the mean energy of the middle 80% of its filled states, over all its element's atoms, and its marks are the means around their 10% and 90% points. Its count includes its share of the bonds, so a formally empty shell has one too.", "Energies are from the Fermi level, and states are counted down to −12 eV, or −17 for Ba 5p and Al 3p. A shell may have gaps between its marks, so its centre is a mean and needn't be a level. Weight in a distant band can pull a mark far out, and the centre too.", "Densities of states are of both spins, and are converged to about 5%, except beside narrow peaks and in dips. Those at the Fermi level are averaged over about 0.1 eV, so beside a steep edge they take in its tail.", "The rest of the states lies in shells that aren't named, such as most elements' outer s, or in no orbital, as between the atoms. Most metals' empty p shells aren't projected on, so their neighbours' counts and shares take in part of that weight.", "The empty d shell of Ba is projected on for the shares, and not for the counts.", "The d shell of Ba is wide enough to take in part of the neighbours' states, so its weight at the Fermi level can be too high.", "These states are calculated without spin–orbit coupling, which would split Ba 5p."], "structure": {"cell": {"a": 12.578, "b": 4.555, "c": 7.192, "beta": 101.11}, "sites": [["Ba", "4i", 0.3203, 0, 0.2713], ["Ag", "4i", 0.4217, 0, 0.8144], ["Al", "2a", 0, 0, 0], ["Al", "4i", 0.0579, 0, 0.3681]], "relaxed_in": "r²SCAN", "starting_structure": "a calculated one from the Alexandria database"}, "values": {"filled_shells": {"Ba 5p": {"electrons_per_atom": 6.0, "centre_eV": -14.06, "lower_mark_eV": -14.2, "upper_mark_eV": -14.0}, "Ag 4d": {"electrons_per_atom": 9.8, "centre_eV": -5.24, "lower_mark_eV": -5.9, "upper_mark_eV": -4.6}, "Al 3p": {"electrons_per_atom": 2.8, "centre_eV": -2.22, "lower_mark_eV": -6.2, "upper_mark_eV": -0.4}}, "states_at_the_fermi_level_per_eV_per_atom": 0.53, "mean_states_per_eV_per_atom_in_ranges_from_the_fermi_level": {"−1.5 to 0 eV": 0.53, "−0.3 to 0 eV": 0.46, "0 to 0.3 eV": 0.58, "0 to 1.5 eV": 0.6}, "shares_at_the_fermi_level_percent": {"Al 3p": 42, "Ba 5d": 39, "Ag 4d": 3, "the rest": 17}, "states_at_the_fermi_level_per_eV_per_atom_of_its_element": {"Ba 5d": 0.71, "Ag 4d": 0.05, "Al 3p": 0.52}}, "ground_state": {"method": "r²SCAN", "program": "our DFT code", "energy_above_hull_meV_per_atom": 59, "magnetic_order": "none"}, "notes_on_the_results": {"notes": ["Within 1.5 eV of the Fermi level the density of states, per eV and atom and averaged over about 0.1 eV, is highest (0.78) at −0.75 eV. It stays above half of that from −1.38 to +1.43 eV. Within 1.5 eV of the Fermi level it is lowest (0.33) at the lower end of that range."]}, "run_times": {"this_property": ["Our DFT code, r²SCAN single point with density of states, 2 runs (7 atoms, 320 k-points, 2,250-point k-mesh for the density of states): 30 s each on 16 vCPUs (AMD EPYC).", "Of these, the runs added for the analysis of the shells (methods run: r²SCAN) used 8.0 vCPU-minutes.", "Of these, the runs added for the analysis of the Fermi level (methods run: r²SCAN) used 8.0 vCPU-minutes.", "A calculation may also rest on runs that weren't added for it."]}}